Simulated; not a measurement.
{"formula": "CsRb2PuCl5", "space_group": "Immm", "property": "relaxed structure and formation energy", "method": {"name": "r²SCAN+rVV10", "program": "dft", "known_error": "On compounds of Pa to Cm in our tests, with or without rVV10, it missed over 50 measured formation enthalpies by 0.07 to 0.08 eV per atom and 147 volumes by 2.2% on average."}, "notes": ["A learned potential took the relaxation's first steps, and DFT finished it. No distortion of lower symmetry was looked for, except any that an order of spins or orbitals brings, so the crystal may be unstable against one.", "The values with spin–orbit coupling rest on a further run, with no atom moved and the spins started along c. All the others leave it out. With Pa to Cm we haven't tested the coupling's effect on the formation energy against measurement, and it can differ much between functionals and between programs.", "The hull is built from a list of measured and predicted phases of these elements, in the same method. Most of those were relaxed by a learned potential and then loosely by DFT, which in a few left the potential's cell as it was.", "In our tests the cohesive energies of Th to Cm missed by up to 1 eV per atom.", "The density takes Pu's mass number as 244.", "A label such as Cl1 counts that element's sites, in the structure's order.", "The formation energy is relative to bcc Cs, bcc Rb, distorted δ-Pu (not its usual form, antiferromagnetic in r²SCAN+rVV10, unlike the real metal) and Cl₂ molecules.", "Our list of phases has no other structure of this formula, so none was compared.", "A partly filled 5f shell has several states in r²SCAN, and a calculation can end in one that is up to 0.1 eV per atom above the lowest, with another gap and another ranking of the magnetic orders. In our tests, r²SCAN's volumes for metals with moments on plutonium ran from 6% too small to 10% too large. In our tests, r²SCAN put plutonium's dihalides, Pu₂Cl₅ and Pu₂Br₅ 50 to 150 meV per atom below mixtures of the metal and the trihalide. That is doubtful, since a study of the phase diagram of Pu and PuCl₃ found no lower chloride (Los Alamos report LADC-5728).", "The moments on plutonium are the spins alone, without the orbital moment, which opposes the spin and is usually as large or larger. The real moments on plutonium, and their order, may be quite different, and in many such metals they vanish. With five 5f electrons plutonium's real moment is about 1 μB at most, and with six it is zero, so a larger spin here doesn't mean a larger real moment.", "Plutonium has no stable isotope, so this crystal is radioactive.", "Without a U, r²SCAN+rVV10 can turn an insulating oxide or halide with moments into a metal.", "r²SCAN+rVV10 can give a metal moments that are too large, or that the real one lacks, and can choose the wrong order."], "caution": "Some of these results are doubtful; see the notes after them.", "values": {"formation_energy_eV_per_atom": -2.255, "energy_above_hull_meV_per_atom": 65, "cohesive_energy_eV_per_atom": 3.67, "band_gap_eV": 0.0, "states_at_fermi_level_per_eV_per_atom": null, "unenhanced_sommerfeld_coefficient_mJ_per_K2_per_mol_of_atoms": null, "density_g_per_cm3": 3.69, "volume_Å3_per_atom": 36.28, "magnetic_order": "ferromagnetic", "kind_of_order_is_decided_in_this_method": false, "net_moment_μB_per_formula_unit": 5.98, "formation_energy_with_spin_orbit_eV_per_atom": -2.216, "band_gap_with_spin_orbit_eV": 0.0, "states_at_fermi_level_with_spin_orbit_per_eV_per_atom": null, "dimensions_of_bonding": 3, "is_polar": false, "nearest_neighbours_Å": {"Pu–Cl": 2.71, "Rb–Cl": 3.2, "Cs–Cl": 3.81}, "neighbours": {"Cs": "10 Cl (2 at 3.81 and 8 at 3.91 Å)", "Rb": "7 Cl (2 at 3.20, 1 at 3.24 and 4 at 3.51 Å)", "Pu": "6 Cl (2 at 2.71 and 4 at 2.82 Å) [PuCl₆ octahedron, angles 85 to 95°]", "Cl1": "2 Pu at 2.71 Å (180° apart), 2 Rb at 3.24 Å and 2 Cs at 3.81 Å", "Cl2": "1 Pu at 2.82 Å, 3 Rb (1 at 3.20 and 2 at 3.51 Å) and 2 Cs at 3.91 Å"}, "lowest_mixture_of_other_formulas": [{"formula": "Rb2PuCl5", "space_group": "Pnma", "share_of_atoms": 0.593, "formation_energy_eV_per_atom": -2.468, "structure_is_from": "the Materials Project"}, {"formula": "CsCl", "space_group": "Pm-3m", "share_of_atoms": 0.222, "formation_energy_eV_per_atom": -2.341, "structure_is_from": "the Materials Project"}, {"formula": "RbCl", "space_group": "Pm-3m", "share_of_atoms": 0.148, "formation_energy_eV_per_atom": -2.282, "structure_is_from": "the Materials Project"}, {"formula": "Pu", "share_of_atoms": 0.037}], "energy_above_that_mixture_meV_per_atom": 65}, "structure": {"cell": {"a": 5.425, "b": 7.618, "c": 15.802}, "sites": [["Cs", "2a", 0, 0, 0], ["Rb", "4j", 0.5, 0, 0.2948], ["Pu", "2c", 0.5, 0.5, 0], ["Cl", "2d", 0.5, 0, 0.5], ["Cl", "8l", 0, 0.2501, 0.3682]], "relaxed_in": "r²SCAN+rVV10", "before_relaxation": {"source": "a calculated one from the Alexandria database", "space_group": "Immm", "cell": {"a": 5.469, "b": 7.905, "c": 16.013}, "sites": [["Cs", "2a", 0, 0, 0], ["Rb", "4j", 0.5, 0, 0.2915], ["Pu", "2c", 0.5, 0.5, 0], ["Cl", "2d", 0.5, 0, 0.5], ["Cl", "8l", 0, 0.2451, 0.3698]]}}, "notes_on_the_results": {"notes": ["Through its 6 Cl, Pu shares corners with 2 Pu (Pu–Cl–Pu 180°). That count leaves out Cs and Rb.", "The RbCl in the mixture lies 5 meV per atom below its usual form, which is in space group Fm-3m (COD 9009736).", "The magnetic order is undecided, since the lowest states are too close to rank with confidence.", "It has no gap, as the valence and conduction bands overlap, by at least 0.15 eV. DFT can miss strong correlation in the 5f bands of plutonium, so the real states at the Fermi level may be quite different.", "With spin–orbit coupling it has no gap, as the valence and conduction bands, of both spins together, overlap by at least 0.16 eV. Without it there is none, as they overlap by at least 0.15 eV. The two overlaps come from different k-points, so a change in them needn't all be the coupling's.", "No value is given for the states at the Fermi level or the Sommerfeld coefficient, since the states vary too steeply with energy there for an average to describe them."]}, "run_times": {"relaxation_and_ground_state": ["The learned potential PET-OMat, first guess at the structure, which DFT may not use (9 atoms): 11 s on 4 vCPUs (AMD EPYC).", "r²SCAN+rVV10 single point, 2 runs (9 atoms, spin-polarised): 31 s (96 k-points, light settings) and 46 s (24 k-points) on 4 vCPUs (AMD EPYC).", "r²SCAN+rVV10 single point, 7 runs (spin-polarised, light settings): from 17 s (9 atoms, 128 k-points) to 68 s (36 atoms, 64 k-points) on 16 vCPUs, summing to 3.5 min.", "r²SCAN+rVV10 relaxation, 3 runs (spin-polarised): from 2.0 min (9 atoms, 320 k-points, 2 steps) to 3.7 min (18 atoms, 160 k-points, 2 steps) on 16 vCPUs (Intel Xeon), summing to 9.0 min.", "r²SCAN+rVV10 single point with band energies, 3 runs (9 atoms, 320 k-points, spin-polarised): from 64 s (bands at 19 k-points) to 86 s (bands at 136 k-points) on 16 vCPUs (Intel Xeon), summing to 3.8 min.", "r²SCAN+rVV10 single point with density of states (9 atoms, 72 k-points, 576-point k-mesh for the density of states, spin-polarised): 47 s on 16 vCPUs (Intel Xeon).", "r²SCAN+rVV10+SOC single point with density of states (9 atoms, 72 k-points, 576-point k-mesh for the density of states): 2.5 min on 16 vCPUs (Intel Xeon).", "r²SCAN+rVV10+SOC single point with band energies (9 atoms, 72 k-points, bands at 17 k-points): 2.0 min on 16 vCPUs (Intel Xeon).", "Together these used 5.8 vCPU-hours."]}}